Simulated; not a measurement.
{"formula": "Ni2MnGe", "space_group": "Fm-3m", "property": "magnetocrystalline anisotropy and orbital moments", "method": {"name": "r²SCAN with spin–orbit coupling, by second variation with a local stand-in for r²SCAN's exchange–correlation kernel in the spins' response", "program": "dft", "known_error": "We haven't tested its orbital moments against measurements."}, "notes": ["Orbital moments are means over a site's atoms, within atomic spheres, in second variation, and positive where parallel to the atom's spin.", "The finest k-mesh has 729 points, with 40 empty bands and a smearing of 0.1 eV.", "The remaining notes are on the crystal's structure and ground state.", "r²SCAN can give a metal moments that are too large, or that the real one lacks, and can choose the wrong order."], "values": {"anisotropy_constant_MJ_per_m3": null, "spin_magnetisation_T": 1.06, "orbital_moments_μB": {"spins along a": {"Ni": 0.02, "Mn": 0.013}}}, "structure": {"cell": {"a": 5.767}, "sites": [["Ni", "8c", 0.25, 0.25, 0.25], ["Mn", "4a", 0, 0, 0], ["Ge", "4b", 0.5, 0.5, 0.5]], "relaxed_in": "r²SCAN", "starting_structure": "a calculated one from the Materials Project"}, "ground_state": {"method": "r²SCAN", "program": "dft", "energy_above_hull_meV_per_atom": 20, "magnetic_order": "ferromagnetic"}, "notes_on_the_results": {"notes": ["Spin–orbit coupling is added to the collinear state by second variation. In r²SCAN the spin moments within atomic spheres are Ni 0.32, Mn 3.68 μB.", "The crystal and its order are cubic, so to second order in the coupling no direction is favoured. The fourth-order constant that is left isn't calculated. In a metal it is usually some hundredths of a MJ/m³, but can be much more where an atom has a large orbital moment."]}, "run_times": {"this_property": ["r²SCAN single point with force-theorem magnetic anisotropy (4 atoms, 9×9×9 k-mesh, spin-polarised): 14 s on 4 vCPUs (AMD EPYC)."]}}